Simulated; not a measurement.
{"material": "amorphous SiO₂/largely crystalline HfO₂ with an oxide layer of 50% Ti and 50% U", "family": "dipole layers between amorphous silica and largely crystalline hafnia", "design": {"dopant": "U", "codopant": "Ti", "share": 50}, "added_cations_1e14_per_cm2": {"Ti": 3.63, "U": 3.63}, "method": "Learned potentials made this structure. NEP89 quenched the two films, and PET-MAD relaxed them, and then, with every mass set to 25 u, melted the middle of the stack at 5000 K, held it at 3200 K for 4.5 ps, cooled it to 1400 K in 9 ps and then to 100 K, and relaxed it. r²SCAN in our DFT code at 500 eV (PAW, Γ point, dipole correction) then relaxed it for up to 12 steps, towards 0.12 eV/Å. Atoms tagged 0 stayed where the potentials put them, and those tagged 2 moved as one body. The undoped stacks' and crystalline oxides' values were calculated beforehand in our DFT code, with the same PAW files. A threshold shift is the vacuum step of a blank, which is the same stack with a layer of HfO₂, less this stack's.", "check_against_measurements": {"summary": "This method missed its check against measured shifts twice. At first, against the stack with no layer, only three of La, Al, Y, Mg and Sc had the right sign, where four were asked. The blank was brought in after that, and Ti, Ta, Sr and three lanthanides were tried, the last with Y standing in for them in the melt. Differences between layers were then 0.32 V off (root mean square), where 0.25 was allowed and predicting no change gives 0.44. Against the blank, ten of the 11 shifts were too negative, and two of the three measured as positive weren't reproduced. The most negative shift was about twice the largest reported for it, and for the four new elements with negative measured shifts, differences were no better than predicting none. So the check supports a large change's direction, and not its size. Most measured doses are unknown, and two values are inferred from abstracts. The other elements, and the gap, thickness and energy, are unchecked.", "properties": {"threshold shift": {"bar": "missed, with differences between layers 0.32 V off, where 0.25 was allowed and predicting no change gives 0.44, and two of three measured positive shifts not reproduced", "least_change_taken_as_resolved": "0.75 V"}}}, "limits": "There is no silicon channel, gate metal or fixed charge, and the layer was put at the interface by hand. The potentials have no explicit long-range electrostatics. PET-MAD's energies favour large dipoles more than r²SCAN's do, so it probably exaggerates differences between layers. The slab's free faces can set its gap. The melt's height is fixed by an assumed volume for each oxide, which the added thickness mostly repeats.", "zero_of_the_shifts": "The blank only adds HfO₂ to HfO₂, which should shift nothing, yet its vacuum step lies 0.26 ± 0.05 V from that of the stack with no layer, for an unknown cause. So the zero of these shifts is unsure by about that much, and those from the blank were mostly more negative than the measured ones. This layer's mean shift is negative from the blank and positive from the stack with no layer, so the calculation doesn't show which way it moves a threshold.", "cells": 116, "threshold_shift_V": {"mean": -0.193, "standard_error": 0.068}, "added_thickness_angstrom": {"mean": 3.311, "standard_error": 0.028}, "slab_gap_r2SCAN_plus_HSE06_opening_eV": {"mean": 2.845, "standard_error": 0.061}, "energy_per_cation_from_crystalline_oxide_eV": {"mean": 0.213, "standard_error": 0.035}, "single_cells_shifts_V": [-0.25, -0.95, 0.58, -0.82, 1.27, -0.06, -0.49, -1.27, -0.34, 0.45, 0.55, -0.57, 0.38, 0.77, 0.73, -1.26, -1.38, -0.23, 1.08, -1.36, 0.34, -1.13, 0.06, -0.0, 0.03, -1.38, 0.13, -0.16, 0.62, -0.83, -0.61, -0.34, -0.61, -0.54, 0.02, -0.06, 0.62, -0.8, 0.82, 0.47, -0.82, -0.66, 0.34, 0.89, 1.32, -0.38, -0.64, 0.53, -0.26, 0.73, -0.01, 0.75, -0.03, -0.02, -0.91, 0.09, -0.2, -0.28, -0.28, 0.32, 0.01, -0.9, -0.67, 1.19, 0.21, -0.61, -0.08, 0.1, -2.09, -0.42, -1.28, -0.58, -0.46, -0.25, -0.18, -1.05, -1.11, -0.91, 0.08, 0.9, -0.55, -0.19, -0.5, -0.28, -0.03, 0.13, -0.25, -2.22, 0.54, 0.11, -1.51, -0.88, -0.47, 0.81, 0.77, -0.1, 0.3, -0.19, -0.38, -0.55, -0.88, -1.14, -1.5, 0.61, 0.69, -0.9, -0.48, -1.18, 0.67, -0.15, 0.45, -0.73, -0.6, 0.7, 0.33, 1.39], "report": "Means over 116 cells, each ± its standard error. Learned potentials melted, quenched and relaxed them, and r²SCAN relaxed their middles further.\nLeft out: 11 because the gap was under 0.2 eV; 1 because an atom of the melt reached an outer face.\nThreshold shift from the blank: −0.19 ± 0.07 V. Single cells scatter by 0.73 V, with quartiles of −0.65, −0.19 and +0.34 V.\nThat is a dipole of −0.07 ± 0.02 D for each added cation, counted positive where the hafnia's side is positive.\nFrom the stack with no layer, the shift would be +0.07 ± 0.07 V. The check against measurements didn't settle which zero is better. The two zeros give opposite signs here.\nFormal ionic charges on the same atoms, with no electronic screening, would give −0.88 ± 0.42 V from the blank.\nIn 3 of the cells, HSE06 at fixed atoms moves the shift by −0.05 ± 0.03 V. That isn't included.\nMeasured with Ti alone, in other stacks: about +0.25 V for 1 nm of its oxide (Maeng et al., Applied Physics Letters 96, 082905, 2010).\nNo measured shift was compared for U.\nTi: effective coordination number 4.4, with Ti–O bonds of 1.87 Å. Of its oxygens, 29% also bind Si and 51% Hf. Its depths have a standard deviation of 2.0 Å.\nU: effective coordination number 4.4, with U–O bonds of 2.01 Å. Of its oxygens, 20% also bind Si and 49% Hf. Its depths have a standard deviation of 1.9 Å.\nAgainst the stack with no layer, Si–O–Si bridges change by −1.4 ± 0.2 a cell, and oxygens on just one Si by +2.9 ± 0.4. Against the blank, whose HfO₂ itself opens about two bridges, they change by +0.7 ± 0.2 and −1.2 ± 0.4.\nThickness added to the stack with no layer: +3.31 ± 0.03 Å. The melt was held 3.19 Å taller, by an assumed 44.0 Å³ for each added cation with its oxygen, so this thickness mostly repeats an input.\nGap of the whole slab: 2.84 ± 0.06 eV, against 5.09 in the blank. It is r²SCAN's mean of 1.49 eV, plus the 1.35 eV that HSE06 adds in 3 of the cells.\nIn r²SCAN the highest filled state lies 92% on O, with 47% in the two unmelted outer layers. In r²SCAN the lowest empty state lies 89% on U, 10% on O, with 0% in the two unmelted outer layers. A state's shares are as our DFT code divides it among the atoms, and another division would give other shares.\nEnergy to take in a cation from TiO₂ (space group 136, relaxed in r²SCAN in VASP) and UO₃ (space group 19, relaxed in r²SCAN in VASP): +0.21 ± 0.03 eV. It includes what the fast quench leaves in the glass.\nr²SCAN's root mean square force on the melted atoms was 0.33 eV/Å before it relaxed them. The largest force left in a cell has a median of 0.11 eV/Å, and is at most 1.81.", "run_times": ["melt and quench of 2 cells with the learned potential PET-MAD, 64 runs (172 atoms): 2,239 to 7,518 s each on 4 vCPUs (AMD EPYC, Intel Xeon).", "r²SCAN relaxation in our DFT code, 127 runs (172 atoms): 419 to 7,161 s each on 16 vCPUs (AMD EPYC, Intel Xeon).", "HSE06 single point in our DFT code, 3 runs (172 atoms): 728 to 854 s each on 16 vCPUs (AMD EPYC)."]}